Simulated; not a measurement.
{"formula": "C6H10Cl2N2", "space_group": "C2/c", "property": "spin–orbit splittings at the band edges", "method": {"name": "r²SCAN with spin–orbit coupling", "program": "dft", "known_error": "In our tests on 11 semiconductors with no atom heavier than tellurium, r²SCAN's split-off energies were typically 5% under the measured ones (in Carrier and Wei, arXiv:cond-mat/0403409), while its gaps are usually too narrow, and its spin splittings have had only one test against measurement (Sakano et al., arXiv:1205.3005)."}, "notes": ["The bands, and so the gap, were made self-consistent with spin–orbit coupling, with no atom moved.", "The crystal has an inversion, which with time reversal keeps every level twofold, so no band's spins are split.", "Coordinates of k are in the reciprocal axes of the conventional cell.", "The remaining notes are on the crystal's structure and ground state.", "In a crystal of molecules, the gap in r²SCAN+rVV10 was typically 35 to 45% narrower than by G₀W₀ in our tests."], "values": {"r²SCAN_gap_without_the_coupling_eV": 4.5, "r²SCAN_gap_with_the_coupling_eV": 4.5, "valence_top_at": "near k = (0.38, 0.04, 0)", "conduction_bottom_at": "near k = (0.63, 0, −0.04)", "valence_spin_splitting_meV": 0, "valence_spin_splitting_coefficient_α_eV_Å": 0, "conduction_spin_splitting_meV": 0, "conduction_spin_splitting_coefficient_α_eV_Å": 0}, "structure": {"cell": {"a": 7.238, "b": 14.364, "c": 7.801, "beta": 95.75}, "sites": [["C", "8f", 0.0887, 0.4085, 0.2235], ["C", "8f", 0.089, 0.4246, 0.7235], ["C", "8f", 0.1785, 0.4921, 0.1973], ["H", "8f", 0.1034, 0.2832, 0.6506], ["H", "8f", 0.1591, 0.344, 0.2004], ["H", "8f", 0.1829, 0.0079, 0.8442], ["H", "8f", 0.2093, 0.1539, 0.382], ["H", "8f", 0.2613, 0.3181, 0.8182], ["N", "8f", 0.1872, 0.3381, 0.7015], ["Cl", "8f", 0.0233, 0.1738, 0.9858]], "relaxed_in": "r²SCAN+rVV10", "starting_structure": "a measured one from the Crystallography Open Database"}, "ground_state": {"method": "r²SCAN+rVV10", "program": "dft", "energy_above_hull_meV_per_atom": 163, "magnetic_order": "none"}, "notes_on_the_results": {"notes": ["Without the coupling, neither edge is a threefold level that lies clear of the other bands, so no split-off energy is given.", "The remaining notes are on the crystal's structure and ground state.", "Another structure of this formula, a measured one (COD 7101077) in space group P-1, made of separate Cl and C₆H₁₀N₂ groups whose atoms are bonded differently, lies 16 meV per atom below the crystal."]}, "run_times": {"this_property": ["r²SCAN single point (40 atoms, 30 k-points): 12 s on 4 vCPUs (Intel Xeon).", "r²SCAN single point (40 atoms, 96 k-points): 10 s on 16 vCPUs (Intel Xeon).", "r²SCAN single point with band energies, 3 runs (40 atoms, 30 k-points): from 6 s (bands at 15 k-points) to 18 s (bands at 69 k-points) on 16 vCPUs, summing to 31 s.", "r²SCAN+SOC single point with band energies (40 atoms, 30 k-points, with a search for the band edges over many further k-points): 14 s on 16 vCPUs (AMD EPYC).", "Together these used 15 vCPU-minutes."]}}